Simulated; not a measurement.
{"formula": "Sr3W2O9", "space_group": "C2/c", "property": "point defect", "of": {"defect": "La on Sr's site", "site": ["Sr", "4e", 0, 0.2405, 0.25]}, "method": {"name": "HSE06 supercell at one k-point, with the atoms held where r²SCAN left them after a search in PBEsol, and corrected for its size", "program": "VASP 6.6.1, with our DFT code for the band gap and the permittivities, and pydefect 0.10.1 for the correction", "known_error": "Twenty donors' levels were 0.13 eV from measured ones on average, but the eight deeper than 0.1 eV were 0.3 off and the worst 1.2."}, "notes": ["Only the nearest neighbours are listed, so longer bonds may be left out.", "In such a compound of W, HSE06's gap may be too wide as well as too narrow, and the levels' depths err with it.", "The remaining notes are on the crystal's structure and ground state.", "The measured crystal that matches it was made under high pressure, and may be only metastable at normal pressure.", "In a wide-gap oxide of Ti, V, Nb, Ta, Mo or W, the gap in r²SCAN is typically 0 to 15% below the measured edge of absorption, by our tests."], "caution": "Some of these results are doubtful; see the notes after them.", "values": {"host_band_gap_eV": 4.3, "stable_charges": [1, 0], "further_charges_may_be_stable": true, "transition_levels": [{"charges": "+1/0", "above_valence_band_eV": 3.96, "below_conduction_band_eV": 0.33}]}, "structure": {"cell": {"a": 9.666, "b": 5.585, "c": 13.778, "beta": 103.15}, "sites": [["Sr", "4e", 0, 0.2405, 0.25], ["Sr", "8f", 0.1036, 0.2517, 0.5629], ["W", "8f", 0.1988, 0.259, 0.844], ["O", "4e", 0, 0.7472, 0.25], ["O", "8f", 0.1163, 0.2061, 0.0906], ["O", "8f", 0.1202, 0.4829, 0.9124], ["O", "8f", 0.158, 0.0075, 0.4061], ["O", "8f", 0.2441, 0.4295, 0.2614]], "relaxed_in": "r²SCAN", "starting_structure": "a measured one from the Crystallography Open Database"}, "ground_state": {"method": "r²SCAN", "program": "our DFT code", "energy_above_hull_meV_per_atom": 17, "magnetic_order": "none"}, "notes_on_the_results": {"notes": ["Charges from +1 to −1 were calculated, in a supercell of 84 atoms whose images lie 9.7 Å apart. There, at one mean-value k-point, away from Γ, VASP relaxed ten defect structures with PBEsol, and then, with r²SCAN, the best at each charge that the defect held. A relaxation stops, often at its first step in the second functional, once it is predicted to gain under 4 meV more in the first or 8 meV in the second, and that gain is counted. One that runs out of steps may have up to 50 meV left. The size correction (after Kumagai and Oba) uses a static permittivity of 20 to 72 by axis. Of two sites it is on the one that is lowest at a charge of +1, by 0.23 eV in PBEsol. Its other charges were started only there, and on another site its levels may differ.", "VASP then ran HSE06 on three of the defect's structures and on the perfect cell, with the atoms held. Those are the states that were stable in r²SCAN or might become so, and the hybrid hasn't tested any other charge. The valence-band top is the perfect cell's highest level, moved by r²SCAN's step from its k-point to the true top, and the gap of 4.3 eV is HSE06's by our DFT code. These values leave out spin–orbit coupling, which narrows the ground state's gap by 0.07 eV.", "As the Fermi level rises through the gap, the defect's charge goes from +1 to 0. (+1/0) lies 3.96 eV above the valence-band top and 0.33 eV below the conduction-band bottom. No negative state was found to be stable in the gap (but no starting structure put a second electron into the first one's distortion).", "Counting from the valence-band top, the study from r²SCAN's energies, in the same gap, has (+1/0) at 3.71 eV. That study's energy at a charge of 0 isn't plain r²SCAN's, whose self-interaction tends to spread a carrier. The trapped electron's energy is taken from its orbital, as calculated in the same structure without that carrier.", "At a charge of +1, it has 12 O at 2.48 to 3.07 Å, where Sr had 12 O at 2.56 to 3.06 Å. At a charge of 0, with one unpaired electron and 68% of the atoms' spin on one W, it has 12 O at 2.47 to 3.07 Å, where Sr had 12 O at 2.56 to 3.06 Å.", "With self-interaction taken out, the study in r²SCAN traps an electron 0.59 eV from the conduction-band bottom, at a charge of 0. Methods can differ by half an eV or more on such a carrier, even on one structure.", "Where La has a partly filled d or f shell, its levels are less sure, since its structures and spins are r²SCAN's, and a hybrid too can misplace such a shell. At a charge of −1 the extra electrons spread widely from each of the search's usual starting structures that settled in PBEsol, whose conduction band lies too low. So four distorted starting structures were relaxed again at a k-point where that band lies 0.10 eV higher. None gave a settled structure with those electrons localised in the gap. A DX centre isn't ruled out."]}, "run_times": {"this_property": ["Our DFT code, r²SCAN single point (28 atoms, 30 k-points): 15 s on 4 vCPUs (Intel Xeon 6975P-C).", "Our DFT code, HSE06 single point with band energies (28 atoms, 15 k-points, bands at 5 k-points): 2.0 min on 16 vCPUs (AMD EPYC).", "Our DFT code, r²SCAN single point with band energies (28 atoms, 54 k-points, bands at 4 k-points): 16 s on 4 vCPUs (AMD EPYC 9R45).", "Our DFT code, r²SCAN DFPT Γ-point phonons, permittivity and Born charges with their ground state (28 atoms, 30 k-points, further k-points of its own for the field's response): 6 s on one H100 GPU.", "Our DFT code, r²SCAN DFPT Γ-point phonons with their ground state (28 atoms, 120 k-points): 3.7 min on 16 vCPUs (Intel Xeon).", "pydefect, finite-size charge corrections, 17 runs: 2 to 4 s each on 4 vCPUs, summing to 52 s.", "Its runs, timed or not, include those on the perfect crystal, and the semilocal search for the defect's structures."]}}